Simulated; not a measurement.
{"formula": "ScTiIn", "space_group": "Cmcm", "property": "relaxed structure and formation energy", "method": {"name": "r²SCAN", "program": "dft", "known_error": "On alloys and other crystals with few anions or none in our tests, it missed measured formation enthalpies by 0.05 eV per atom and volumes by 1.5% on average. Its competing phases and elements may have used any of our builds. Put on one zero, their energies agreed within 0.13 meV per atom in nine of ten, but about one magnetic run in fifty ended in another state."}, "notes": ["A learned potential took the relaxation's first steps, and DFT finished it. No distortion of lower symmetry was looked for, except any that an order of spins or orbitals brings, so the crystal may be unstable against one.", "The hull is built from a list of measured and predicted phases of these elements, in the same method. Most of those were relaxed by a learned potential and then loosely by DFT, which in a few left the potential's cell as it was.", "In our tests the cohesive energies of 22 transition metals missed by 0.4 eV per atom on average, and a compound carries its elements' errors in proportion.", "The states at the Fermi level are averaged over about 0.1 eV.", "The formation energy is relative to hcp Sc (ferromagnetic in r²SCAN, unlike the real metal; the moments lower that metal by about 40 meV per Sc atom), ω-Ti (lower in r²SCAN than its usual form) and tetragonal In.", "Our list of phases has no other structure of this formula, so none was compared.", "A non-collinear magnetic order, of which none was calculated, may be lower.", "r²SCAN can give a metal moments that are too large, or that the real one lacks, and can choose the wrong order."], "caution": "Some of these results are doubtful; see the notes after them.", "values": {"formation_energy_eV_per_atom": -0.34, "energy_above_hull_meV_per_atom": 31, "cohesive_energy_eV_per_atom": 4.04, "band_gap_eV": 0.0, "states_at_fermi_level_per_eV_per_atom": 0.53, "unenhanced_sommerfeld_coefficient_mJ_per_K2_per_mol_of_atoms": 1.25, "density_g_per_cm3": 5.5, "volume_Å3_per_atom": 20.9, "magnetic_order": "antiferromagnetic", "kind_of_order_is_decided_in_this_method": true, "net_moment_μB_per_formula_unit": 0.0, "dimensions_of_bonding": 3, "is_polar": false, "nearest_neighbours_Å": {"Ti–In": 2.9, "Sc–In": 2.99}, "neighbours": {"Sc": "6 In (4 at 2.99 and 2 at 3.28 Å), 2 Ti at 3.01 Å and 4 Sc (2 at 3.33 and 2 at 3.43 Å)", "Ti": "4 In (2 at 2.90 and 2 at 3.13 Å), 6 Ti (4 at 2.97 and 2 at 3.43 Å) and 2 Sc at 3.01 Å", "In": "4 Ti (2 at 2.90 and 2 at 3.13 Å), 6 Sc (4 at 2.99 and 2 at 3.28 Å) and 2 In at 3.43 Å [distorted anticuboctahedron]"}, "lowest_mixture_of_other_formulas": [{"formula": "ScIn", "space_group": "P4/mmm", "share_of_atoms": 0.667, "formation_energy_eV_per_atom": -0.556, "structure_is_from": "the Materials Project"}, {"formula": "Ti", "share_of_atoms": 0.333}], "energy_above_that_mixture_meV_per_atom": 31}, "structure": {"cell": {"a": 3.426, "b": 15.218, "c": 4.809}, "sites": [["Sc", "4c", 0, 0.0759, 0.25], ["Ti", "4c", 0, 0.7388, 0.25], ["In", "4c", 0, 0.3924, 0.25]], "relaxed_in": "r²SCAN", "before_relaxation": {"source": "a calculated one from the Alexandria database", "space_group": "Cmcm", "cell": {"a": 3.357, "b": 15.355, "c": 4.833}, "sites": [["Sc", "4c", 0, 0.0748, 0.25], ["Ti", "4c", 0, 0.7373, 0.25], ["In", "4c", 0, 0.3914, 0.25]]}}, "notes_on_the_results": {"notes": ["In its magnetic order, a distortion strains the crystal by up to 0.5% and shifts atoms by up to 0.06 Å, which is averaged out in the structure that is given."]}, "run_times": {"relaxation_and_ground_state": ["The learned potential PET-MAD, first guess at the structure, which DFT may not use (6 atoms): 11 s on 4 vCPUs (AMD EPYC).", "r²SCAN single point, 6 runs (6 atoms): from 10 s (360 k-points, light settings) to 26 s (360 k-points, spin-polarised, light settings) on 4 vCPUs (AMD EPYC), summing to 90 s.", "r²SCAN single point, 10 runs (spin-polarised): from 10 s (6 atoms, 864 k-points) to 44 s (24 atoms, 96 k-points, light settings) on 16 vCPUs (AMD EPYC), summing to 3.5 min.", "r²SCAN relaxation, 4 runs (spin-polarised): from 14 s to 48 s (both of those: 6 atoms, 336 k-points, 6 steps) on 16 vCPUs (AMD EPYC), summing to 1.7 min.", "r²SCAN single point (12 atoms, 200 k-points, spin-polarised, light settings): 70 s on 16 vCPUs (AMD EPYC).", "r²SCAN single point with band energies (12 atoms, 480 k-points, bands at 264 k-points, spin-polarised): 45 s on 16 vCPUs (AMD EPYC).", "Together these used 2.0 vCPU-hours."]}}